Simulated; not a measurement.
{"material": "amorphous In₈₆Zn₁₄ oxide", "nominal_atomic_percent": {"In": 35.39, "O": 58.85, "Zn": 5.76}, "how_its_cells_were_made": "The learned potential PET-MAD-S 1.6 cooled 6 melts of about 102 atoms (starting temperature 3200 to 3400 K) at 71 to 640 K/ps, with its pressure corrected to DFT's, to 45% of their starting temperature, and then to 300 K in a few ps. VASP, in r²SCAN+rVV10 without spin, then relaxed each glass's atoms and volume at 0 K. Springs kept the hot anions from pairing. So fast a quench leaves more disorder than a real glass has, and the composition may really crystallise or unmix.", "cell": "Number 3 of 6. One cell's values scatter about the glass's.", "atoms_in_the_cell": {"In": 36, "O": 60, "Zn": 6}, "structure": {"method": "A learned potential's quench, last relaxed in r²SCAN+rVV10 by our DFT code.", "cubic_cell_side_angstrom": 11.002, "positions_angstrom": {"In": [[1.03, 10.23, 8.44], [9.56, 5.04, 9.74], [3.71, 3.22, 5.45], [0.91, 4.3, 4.18], [6.84, 0.4, 2.24], [2.5, 7.41, 5.02], [9.36, 1.32, 10.66], [6.83, 3.6, 0.64], [1.69, 5.66, 10.23], [9.52, 6.73, 4.53], [9.44, 3.62, 6.33], [1.27, 10.4, 2.26], [0.64, 6.75, 1.91], [8.82, 10.86, 7.81], [4.11, 5.13, 2.54], [5.58, 6.55, 5.21], [4.55, 9.05, 2.74], [6.75, 3.43, 7.77], [4.05, 3.35, 10.21], [7.55, 6.84, 7.76], [4.48, 5.83, 8.15], [7.5, 6.75, 1.82], [3.47, 10.94, 10.97], [10.05, 8.46, 10.46], [2.57, 10.8, 5.3], [4.06, 1.8, 2.64], [3.68, 1.02, 7.9], [0.96, 2.63, 0.93], [3.91, 7.77, 0.02], [7.64, 9.07, 5.01], [6.1, 0.89, 5.52], [6.39, 0.44, 9.47], [10.82, 7.1, 7.52], [1.46, 3.66, 7.65], [6.95, 3.78, 3.85], [4.82, 8.91, 7.74]], "O": [[2.14, 0.61, 9.45], [2.89, 10.05, 7.21], [3.43, 4.02, 8.29], [3.91, 7.2, 6.57], [0.43, 5.31, 8.51], [7.32, 1.38, 0.32], [5.46, 10.91, 7.44], [5.96, 4.01, 9.69], [4.9, 0.02, 1.62], [10.44, 5.26, 5.6], [4.02, 1.09, 4.66], [2.39, 1.09, 1.51], [5.67, 7.93, 1.17], [3.15, 6.8, 9.4], [0.89, 8.15, 6.09], [9.54, 8.79, 4.07], [6.1, 1.9, 3.51], [10.54, 2.63, 4.57], [7.92, 1.65, 8.6], [6.13, 5.39, 6.97], [7.93, 10.93, 5.93], [0.74, 0.03, 4.25], [1.14, 6.43, 3.82], [8.36, 3.14, 2.41], [2.23, 1.8, 6.54], [8.18, 5.2, 0.33], [9.04, 7.62, 6.45], [9.16, 7.08, 9.1], [2.77, 9.3, 3.88], [5.89, 7.3, 9.04], [10.74, 2.53, 7.48], [2.9, 3.49, 3.38], [10.09, 10.63, 9.64], [4.7, 3.28, 1.21], [5.13, 2.39, 6.82], [7.58, 3.03, 5.71], [2.17, 4.58, 5.86], [0.63, 8.34, 9.08], [8.69, 0.06, 2.89], [2.02, 3.62, 10.49], [10.71, 10.7, 6.85], [8.49, 4.66, 7.97], [2.8, 6.19, 1.13], [0.45, 4.27, 2.12], [9.53, 6.29, 2.51], [7.52, 9.75, 9.14], [4.66, 9.52, 9.86], [8.32, 8.49, 0.75], [6.36, 8.19, 6.42], [0.07, 8.86, 1.47], [4.21, 7.04, 3.64], [6.1, 9.98, 3.87], [6.26, 5.08, 2.2], [10.93, 6.38, 0.02], [7.35, 7.0, 4.05], [5.1, 4.56, 4.53], [10.12, 3.24, 10.76], [2.88, 9.25, 1.14], [10.7, 1.02, 1.41], [4.61, 1.39, 9.81]], "Zn": [[6.71, 8.53, 10.44], [9.69, 1.69, 3.08], [0.25, 1.39, 5.91], [9.33, 9.4, 2.23], [10.81, 9.54, 5.26], [9.57, 4.47, 1.64]]}}, "density": {"method": "The volume that VASP's r²SCAN+rVV10 gave after the learned potential's quench.", "known_error": "It was 4% from the measured density (root mean square) in 45 oxide glasses and dense films.", "g_per_cm3": 6.84}, "thermal_conductivity": {"method": "Calculated by the harmonic theory of Allen and Feldman, in r²SCAN+rVV10 without spin, by our plane-wave PAW DFT code. That relaxed the cell's atoms again at its volume, to 0.003 eV/Å, and found its force constants by perturbation theory, at 500 eV and Γ. They were interpolated to 4×4×4 wavevectors, with the long-ranged forces of the Born charges. A mode's diffusivity sums its couplings to the others by the heat flux, and we gave that sum's delta function a Gaussian's standard deviation of 0.96 meV, which is four spacings of the lower half of the modes. The modes have Bose–Einstein statistics, and the structure is frozen at every temperature. Anharmonicity, the long free paths of sound waves, any electrons' heat and a film's interfaces are left out.", "known_error": "It usually reads low, and it failed its check on films. For about 55 bulk oxide glasses at room temperature, it gave a median 0.8 of the measured value, and 0.65 to 1.1 for eight in ten. About a quarter of those were measured as diffusivities, which we multiplied by our own heat capacities. For 19 oxide and nitride films the median was 0.8 too, but that range was 0.5 to 1.6, and it predicted the changes between one laboratory's films no better than assuming none. In–Zn and In–Ga–Zn oxides read 0.45 to 0.75, and no oxide of Hf or Zr could be checked. Other temperatures are nearly unchecked, and the cold values can be much lower still, as Si₃N₄'s was at 100 K.", "at_300_k_w_per_m_k": 0.815, "along_x_y_and_z_at_300_k_w_per_m_k": [0.875, 0.732, 0.838], "by_temperature_w_per_m_k": {"100 K": 0.459, "150 K": 0.604, "200 K": 0.703, "250 K": 0.77, "300 K": 0.815, "400 K": 0.868, "500 K": 0.896, "600 K": 0.913}}, "dielectric_response": {"method": "Perturbation theory in r²SCAN+rVV10 by our DFT code, on a shifted 2×2×2 mesh, with the ions' part from the harmonic modes at Γ. One soft mode can dominate that part in a cell.", "known_error": "These weren't themselves checked against measurements. In 356 oxide cells both constants were a median 2% above those of a method in VASP, whose static constant erred by about 25% against measured oxides. That one was 1.6 to 1.8 times too high for five of nine films with much La or Zr, and only 0.4 to 0.6 of the four highest measured constants, those of Nb₂O₅, SrTa₂O₆, LaLuO₃ and a bismuth borate.", "electronic_dielectric_constant": 4.62, "static_dielectric_constant": 16.0, "mean_born_charges_e": {"In": 3.25, "O": -2.16, "Zn": 2.15}}, "notes_on_the_results": {"remarks": ["3 of the 6 melts showed Bragg peaks at first, and ended amorphous only when cooled again, faster."]}, "run_times": ["r²SCAN+rVV10 relaxation, perturbation theory with a field and Allen–Feldman sums in our DFT code (102 atoms): 819 s on 16 vCPUs (AMD EPYC)."]}